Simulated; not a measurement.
{"formula": "MgMnGa2", "space_group": "P4/mmm", "property": "electric field gradients and quadrupole couplings", "method": {"name": "r²SCAN", "program": "dft", "known_error": "In our tests on 74 crystals, none a known magnet or with a U, 83 quadrupole couplings lay typically 10% from the measured ones, but small ones can be far off, and in four salts with nearly degenerate d orbitals Fe's Mössbauer splittings were mostly 1.6 to 3 times too large."}, "notes": ["The gradients are for atoms at rest. Vzz is the tensor's principal value of largest size. A coupling is the size of eQVzz/h, for the isotope's tabulated quadrupole moment Q (Stone, IAEA, INDC(NDS)-0833, 2021).", "The gradients are those of the magnetic state, whose order, uneven filling of the orbitals or slight distortion can give a site a gradient or an asymmetry that the structure's symmetry forbids. Where it makes a site's atoms differ, the largest is given. An NQR line leaves out the hyperfine field of that order, which would split it.", "The remaining notes are on the crystal's structure and ground state.", "r²SCAN can give a metal moments that are too large, or that the real one lacks, and can choose the wrong order."], "caution": "Some of these results are doubtful; see the notes after them.", "values": {"sites": {"Mg": {"Vzz_1e21_V_per_m2": 0.56, "asymmetry": 0.0, "isotope": "25Mg", "quadrupole_coupling_size_MHz": 2.68, "highest_NQR_line_MHz": 0.804}, "Mn": {"Vzz_1e21_V_per_m2": 0.91, "asymmetry": 0.0, "isotope": "55Mn", "quadrupole_coupling_size_MHz": 7.22, "highest_NQR_line_MHz": 2.17}, "Ga": {"Vzz_1e21_V_per_m2": -4.06, "asymmetry": 0.63, "Vzz_axis": "along c", "isotope": "69Ga", "quadrupole_coupling_size_MHz": 16.8, "highest_NQR_line_MHz": 8.93}}}, "structure": {"cell": {"a": 4.087, "c": 3.878}, "sites": [["Mg", "1a", 0, 0, 0], ["Mn", "1c", 0.5, 0.5, 0], ["Ga", "2e", 0, 0.5, 0.5]], "relaxed_in": "r²SCAN", "starting_structure": "a calculated one from the Alexandria database"}, "ground_state": {"method": "r²SCAN", "program": "dft", "energy_above_hull_meV_per_atom": 51, "magnetic_order": "antiferromagnetic"}, "notes_on_the_results": {"notes": ["By Löwdin's projections, Ga's p orbital along the axis of Vzz holds 1.08 electrons, and the two across it 0.82 each on average. These counts move charge from anions to cations, so they compare only between sites with like neighbours, and to about 0.03 electron. In our tests such counts followed large changes of a gradient, but not always those of about 10%.", "At Mg and Mn, a coarser mesh of k-points may change the gradient by up to a quarter, or by 0.04 × 10²¹ V/m² where it is small."]}, "run_times": {"this_property": ["r²SCAN single point with electric field gradients, 2 runs (8 atoms, spin-polarised): 18 s (1,536 k-points) and 61 s (15×15×15 k-mesh) on 16 vCPUs (Intel Xeon).", "r²SCAN single point (8 atoms, 9×9×9 k-mesh, spin-polarised): 1.7 min on 4 vCPUs (Intel Xeon).", "Together these used 28 vCPU-minutes."]}}